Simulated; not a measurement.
{"series": "Core levels of the products of the adsorption of SF4 on Ru(0001)", "what_changes": "how the surface is ended", "about": "These values are gathered from the members' own records, and the series may have further members that aren't given here. A pair of members is compared in the methods that have both. The methods disagree on it if two put it in opposite orders, each by more than any stated margin, and it's otherwise too close to tell if one is within that margin. Signs are counted likewise. A percentage is null where the mean size is within the margin. Agreement between methods doesn't show that they're right.", "quantities": [{"quantity": "S 2p3/2 binding energy from the Fermi level, in eV", "methods_and_checks": ["Plane-wave PAW DFT in VASP 6.6.1, as the difference of total energies with and without a core hole, corrected on a surface for the hole's periodic images. Each functional takes the same structure, which r²SCAN+rVV10 in our DFT code relaxed, mostly from a learned potential's proposal. Each element's binding energies are tied to one measured line, so the functionals' agreement on their size shows little, and it's their changes between members that test them. The runs have a frozen core, and on our test molecules r²SCAN's 2p shifts of Al, Si, P and S were on average 6 to 7% larger than all-electron PySCF's, by up to 0.6 eV, and some metals' were off by as large a share or more. A small shift whose initial- and final-state parts nearly cancel can be off by a larger one. A member with unlike atoms of an element gives the sort that its note names. Unless the quantity names an element, that atom can be of another element from one member to the next, as the one that binds comes first. Outside metals each face has its own zero, its vacuum level, so a change of binding energy between faces includes that of their potentials, and spectra wouldn't show it as it stands. Members can differ in their site and coverage, and their own records have the known errors."], "members": [{"member": "bare Ru(0001)", "note": "2p3/2 of S in F3S, bonded to 3 F, and to 2 Ru of the surface; its sort is unchecked against measurements", "r²SCAN": 166.02, "RPBE": 165.93, "PBEsol": 165.94}, {"member": "Ru(0001), with a quarter layer of O in hcp hollows (2×2)", "note": "2p3/2 of S in F3S, bonded to 3 F, and to Ru of the surface; its sort is unchecked against measurements", "r²SCAN": 167.16, "RPBE": 166.98, "PBEsol": 166.97}], "agreement": {"margin": 0.1, "all methods": {"on_each_member's_sign": {"agree": 2, "disagree": 0}, "on_each_pair's_order": {"agree": 1, "disagree": 0}}, "RPBE against r²SCAN": {"on_each_member's_sign": {"agree": 2, "disagree": 0}, "on_each_pair's_order": {"agree": 1, "disagree": 0}, "mean_difference": -0.135, "mean_absolute_difference_as_percent_of_the_mean_size": 0.1, "mean_absolute_difference_in_changes_between_members_as_percent_of_their_mean_size": 7.9}, "PBEsol against r²SCAN": {"on_each_member's_sign": {"agree": 2, "disagree": 0}, "on_each_pair's_order": {"agree": 1, "disagree": 0}, "mean_difference": -0.135, "mean_absolute_difference_as_percent_of_the_mean_size": 0.1, "mean_absolute_difference_in_changes_between_members_as_percent_of_their_mean_size": 9.6}}}, {"quantity": "shift from free SF4's S bonded to 4 F, in eV", "methods_and_checks": ["Plane-wave PAW DFT in VASP 6.6.1, as the difference of total energies with and without a core hole, corrected on a surface for the hole's periodic images. Each functional takes the same structure, which r²SCAN+rVV10 in our DFT code relaxed, mostly from a learned potential's proposal. Each element's binding energies are tied to one measured line, so the functionals' agreement on their size shows little, and it's their changes between members that test them. The runs have a frozen core, and on our test molecules r²SCAN's 2p shifts of Al, Si, P and S were on average 6 to 7% larger than all-electron PySCF's, by up to 0.6 eV, and some metals' were off by as large a share or more. A small shift whose initial- and final-state parts nearly cancel can be off by a larger one. A member with unlike atoms of an element gives the sort that its note names. Unless the quantity names an element, that atom can be of another element from one member to the next, as the one that binds comes first. Outside metals each face has its own zero, its vacuum level, so a change of binding energy between faces includes that of their potentials, and spectra wouldn't show it as it stands. Members can differ in their site and coverage, and their own records have the known errors."], "members": [{"member": "bare Ru(0001)", "note": "2p3/2 of S in F3S, bonded to 3 F, and to 2 Ru of the surface; counted from free SF4's S bonded to 4 F; its sort is unchecked against measurements", "r²SCAN": -6.33, "RPBE": -6.19, "PBEsol": -5.93}, {"member": "Ru(0001), with a quarter layer of O in hcp hollows (2×2)", "note": "2p3/2 of S in F3S, bonded to 3 F, and to Ru of the surface; counted from free SF4's S bonded to 4 F; its sort is unchecked against measurements", "r²SCAN": -5.04, "RPBE": -4.99, "PBEsol": -4.77}], "agreement": {"margin": 0.1, "all methods": {"on_each_member's_sign": {"agree": 2, "disagree": 0}, "on_each_pair's_order": {"agree": 1, "disagree": 0}}, "RPBE against r²SCAN": {"on_each_member's_sign": {"agree": 2, "disagree": 0}, "on_each_pair's_order": {"agree": 1, "disagree": 0}, "mean_difference": 0.095, "mean_absolute_difference_as_percent_of_the_mean_size": 1.7, "mean_absolute_difference_in_changes_between_members_as_percent_of_their_mean_size": 7.0}, "PBEsol against r²SCAN": {"on_each_member's_sign": {"agree": 2, "disagree": 0}, "on_each_pair's_order": {"agree": 1, "disagree": 0}, "mean_difference": 0.335, "mean_absolute_difference_as_percent_of_the_mean_size": 5.9, "mean_absolute_difference_in_changes_between_members_as_percent_of_their_mean_size": 10.1}}}, {"quantity": "F 1s binding energy from the Fermi level, in eV", "methods_and_checks": ["Plane-wave PAW DFT in VASP 6.6.1, as the difference of total energies with and without a core hole, corrected on a surface for the hole's periodic images. Each functional takes the same structure, which r²SCAN+rVV10 in our DFT code relaxed, mostly from a learned potential's proposal. Each element's binding energies are tied to one measured line, so the functionals' agreement on their size shows little, and it's their changes between members that test them. The runs have a frozen core, and on our test molecules r²SCAN's 2p shifts of Al, Si, P and S were on average 6 to 7% larger than all-electron PySCF's, by up to 0.6 eV, and some metals' were off by as large a share or more. A small shift whose initial- and final-state parts nearly cancel can be off by a larger one. A member with unlike atoms of an element gives the sort that its note names. Unless the quantity names an element, that atom can be of another element from one member to the next, as the one that binds comes first. Outside metals each face has its own zero, its vacuum level, so a change of binding energy between faces includes that of their potentials, and spectra wouldn't show it as it stands. Members can differ in their site and coverage, and their own records have the known errors."], "members": [{"member": "bare Ru(0001)", "note": "1s of F, bonded to 3 Ru of the surface; its sort is unchecked against measurements", "r²SCAN": 683.09, "RPBE": 683.12, "PBEsol": 683.25}, {"member": "Ru(0001), with a quarter layer of O in hcp hollows (2×2)", "note": "1s of F, bonded to 3 Ru of the surface; its sort is unchecked against measurements", "r²SCAN": 683.02, "RPBE": 683.04, "PBEsol": 683.17}], "agreement": {"margin": 0.1, "all methods": {"on_each_member's_sign": {"agree": 2, "disagree": 0}, "on_each_pair's_order": {"agree": 0, "disagree": 0, "too_close_to_tell": 1}}, "RPBE against r²SCAN": {"on_each_member's_sign": {"agree": 2, "disagree": 0}, "on_each_pair's_order": {"agree": 0, "disagree": 0, "too_close_to_tell": 1}, "mean_difference": 0.025, "mean_absolute_difference_as_percent_of_the_mean_size": 0.0, "mean_absolute_difference_in_changes_between_members_as_percent_of_their_mean_size": null}, "PBEsol against r²SCAN": {"on_each_member's_sign": {"agree": 2, "disagree": 0}, "on_each_pair's_order": {"agree": 0, "disagree": 0, "too_close_to_tell": 1}, "mean_difference": 0.155, "mean_absolute_difference_as_percent_of_the_mean_size": 0.0, "mean_absolute_difference_in_changes_between_members_as_percent_of_their_mean_size": null}}}, {"quantity": "shift from free SF4's F bonded to S, in eV", "methods_and_checks": ["Plane-wave PAW DFT in VASP 6.6.1, as the difference of total energies with and without a core hole, corrected on a surface for the hole's periodic images. Each functional takes the same structure, which r²SCAN+rVV10 in our DFT code relaxed, mostly from a learned potential's proposal. Each element's binding energies are tied to one measured line, so the functionals' agreement on their size shows little, and it's their changes between members that test them. The runs have a frozen core, and on our test molecules r²SCAN's 2p shifts of Al, Si, P and S were on average 6 to 7% larger than all-electron PySCF's, by up to 0.6 eV, and some metals' were off by as large a share or more. A small shift whose initial- and final-state parts nearly cancel can be off by a larger one. A member with unlike atoms of an element gives the sort that its note names. Unless the quantity names an element, that atom can be of another element from one member to the next, as the one that binds comes first. Outside metals each face has its own zero, its vacuum level, so a change of binding energy between faces includes that of their potentials, and spectra wouldn't show it as it stands. Members can differ in their site and coverage, and their own records have the known errors."], "members": [{"member": "bare Ru(0001)", "note": "1s of F, bonded to 3 Ru of the surface; counted from free SF4's F bonded to S (the mean of 4 such atoms, at 693.94 eV in r²SCAN, which lie from 692.80 to 695.08); its sort is unchecked against measurements", "r²SCAN": -5.8, "RPBE": -5.72, "PBEsol": -5.47}, {"member": "Ru(0001), with a quarter layer of O in hcp hollows (2×2)", "note": "1s of F, bonded to 3 Ru of the surface; counted from free SF4's F bonded to S (the mean of 4 such atoms, at 693.94 eV in r²SCAN, which lie from 692.80 to 695.08); its sort is unchecked against measurements", "r²SCAN": -5.7, "RPBE": -5.64, "PBEsol": -5.41}], "agreement": {"margin": 0.1, "all methods": {"on_each_member's_sign": {"agree": 2, "disagree": 0}, "on_each_pair's_order": {"agree": 0, "disagree": 0, "too_close_to_tell": 1}}, "RPBE against r²SCAN": {"on_each_member's_sign": {"agree": 2, "disagree": 0}, "on_each_pair's_order": {"agree": 0, "disagree": 0, "too_close_to_tell": 1}, "mean_difference": 0.07, "mean_absolute_difference_as_percent_of_the_mean_size": 1.2, "mean_absolute_difference_in_changes_between_members_as_percent_of_their_mean_size": null}, "PBEsol against r²SCAN": {"on_each_member's_sign": {"agree": 2, "disagree": 0}, "on_each_pair's_order": {"agree": 0, "disagree": 0, "too_close_to_tell": 1}, "mean_difference": 0.31, "mean_absolute_difference_as_percent_of_the_mean_size": 5.4, "mean_absolute_difference_in_changes_between_members_as_percent_of_their_mean_size": null}}}, {"quantity": "shift from the substrate's own line, of a surface atom that the species has changed, in eV", "methods_and_checks": ["Plane-wave PAW DFT in VASP 6.6.1, as the difference of total energies with and without a core hole, corrected on a surface for the hole's periodic images. Each functional takes the same structure, which r²SCAN+rVV10 in our DFT code relaxed, mostly from a learned potential's proposal. Each element's binding energies are tied to one measured line, so the functionals' agreement on their size shows little, and it's their changes between members that test them. The runs have a frozen core, and on our test molecules r²SCAN's 2p shifts of Al, Si, P and S were on average 6 to 7% larger than all-electron PySCF's, by up to 0.6 eV, and some metals' were off by as large a share or more. A small shift whose initial- and final-state parts nearly cancel can be off by a larger one. A member with unlike atoms of an element gives the sort that its note names. Unless the quantity names an element, that atom can be of another element from one member to the next, as the one that binds comes first. Outside metals each face has its own zero, its vacuum level, so a change of binding energy between faces includes that of their potentials, and spectra wouldn't show it as it stands. Members can differ in their site and coverage, and their own records have the known errors."], "members": [{"member": "bare Ru(0001)", "note": "3d5/2 of surface Ru bonded to 9 Ru, and to S of the species; its sort is unchecked against measurements", "r²SCAN": -0.3, "RPBE": -0.29, "PBEsol": -0.29}, {"member": "Ru(0001), with a quarter layer of O in hcp hollows (2×2)", "note": "3d5/2 of surface Ru bonded to 9 Ru, and to S of the species; its sort is unchecked against measurements", "r²SCAN": -0.05, "RPBE": -0.06, "PBEsol": -0.08}], "agreement": {"margin": 0.1, "all methods": {"on_each_member's_sign": {"agree": 1, "disagree": 0, "too_close_to_tell": 1}, "on_each_pair's_order": {"agree": 1, "disagree": 0}}, "RPBE against r²SCAN": {"on_each_member's_sign": {"agree": 1, "disagree": 0, "too_close_to_tell": 1}, "on_each_pair's_order": {"agree": 1, "disagree": 0}, "mean_difference": 0.0, "mean_absolute_difference_as_percent_of_the_mean_size": 5.7, "mean_absolute_difference_in_changes_between_members_as_percent_of_their_mean_size": 8.0}, "PBEsol against r²SCAN": {"on_each_member's_sign": {"agree": 1, "disagree": 0, "too_close_to_tell": 1}, "on_each_pair's_order": {"agree": 1, "disagree": 0}, "mean_difference": -0.01, "mean_absolute_difference_as_percent_of_the_mean_size": 11.4, "mean_absolute_difference_in_changes_between_members_as_percent_of_their_mean_size": 16.0}}}]}